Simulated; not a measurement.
{"series": "RhH(PF3)3* → Rh(PF3)3* + H*, on the clean faces of conductors", "what_changes": "the face", "about": "These values are gathered from the members' own records, and the series may have further members that aren't given here. A pair of members is compared in the methods that have both. The methods disagree on it if two put it in opposite orders, each by more than any stated margin, and it's otherwise too close to tell if one is within that margin. Signs are counted likewise. A percentage is null where the mean size is within the margin. Agreement between methods doesn't show that they're right.", "quantities": [{"quantity": "the reaction's energy, in eV", "methods_and_checks": ["Plane-wave PAW DFT. rev-vdW-DF2 made the structures and vibrations, from starts that learned potentials proposed, and r²SCAN+rVV10, optB88-vdW and RPBE are single points on those structures. optB88-vdW is close kin to rev-vdW-DF2, so their agreement shows little, and RPBE has no dispersion, so it binds large fragments too weakly. A star marks what is adsorbed. Each fragment is alone in its cell on a clean face, where a film that grows is crowded and rough. Energies are electronic, with no zero-point energy unless they say so. Against 9 binding energies of H, O and small molecules on Ru, Rh and Ir, derived from measurements, the mean absolute error was 0.33 eV (29% of the mean size) in rev-vdW-DF2, 0.49 (43%) in r²SCAN+rVV10, 0.33 (29%) in optB88-vdW and 0.29 (25%) in RPBE. In rev-vdW-DF2, all of them were too strong. RPBE's error is mostly that of NH₃ and two alkanes, which it binds too weakly or not at all. In rev-vdW-DF2, 7 differences between them of over 0.2 eV (0.61 on average) were 25% off, and 100% had the right sign. So rev-vdW-DF2 missed our pass mark (0.2 eV and 25%, with differences under 50% off and 85% right in sign). Trends between faces are barely tested. No measured case had a halogen, a precursor or a large ligand, or was on Mo or a compound. In all 26 whole reactions that were checked against tabulated enthalpies (of metal halides, carbonyls and RuO₄), all four methods put the way from the gaseous precursor to the film too far uphill, by a mean 1.6 to 1.9 eV a molecule (47% to 57% of the mean size). Their spread doesn't show this error, and how it's shared among the steps is unknown."], "members": [{"member": "MnP-type RhSi(011)", "rev-vdW-DF2": -0.32, "r²SCAN+rVV10": -0.38, "optB88-vdW": -0.39, "RPBE": -0.42}, {"member": "Rh(111)", "note": "Rh(PF3)3* is 0.13 eV higher in rev-vdW-DF2 in the lowest pose found with no bond past the usual limit.", "rev-vdW-DF2": -0.35, "r²SCAN+rVV10": -0.54, "optB88-vdW": -0.35, "RPBE": -0.18}, {"member": "RhAl(110)", "rev-vdW-DF2": -0.17, "r²SCAN+rVV10": -0.22, "optB88-vdW": -0.18, "RPBE": -0.25}], "agreement": {"margin": 0.05, "all methods but RPBE": {"on_each_member's_sign": {"agree": 3, "disagree": 0}, "on_each_pair's_order": {"agree": 2, "disagree": 0, "too_close_to_tell": 1}}, "all methods": {"on_each_member's_sign": {"agree": 3, "disagree": 0}, "on_each_pair's_order": {"agree": 1, "disagree": 2}}, "r²SCAN+rVV10 against rev-vdW-DF2": {"on_each_member's_sign": {"agree": 3, "disagree": 0}, "on_each_pair's_order": {"agree": 2, "disagree": 0, "too_close_to_tell": 1}, "mean_difference": -0.1, "mean_absolute_difference_as_percent_of_the_mean_size": 35.7, "mean_absolute_difference_in_changes_between_members_as_percent_of_their_mean_size": 77.8}, "optB88-vdW against rev-vdW-DF2": {"on_each_member's_sign": {"agree": 3, "disagree": 0}, "on_each_pair's_order": {"agree": 2, "disagree": 0, "too_close_to_tell": 1}, "mean_difference": -0.0267, "mean_absolute_difference_as_percent_of_the_mean_size": 9.5, "mean_absolute_difference_in_changes_between_members_as_percent_of_their_mean_size": 38.9}, "RPBE against rev-vdW-DF2": {"on_each_member's_sign": {"agree": 3, "disagree": 0}, "on_each_pair's_order": {"agree": 1, "disagree": 1, "too_close_to_tell": 1}, "mean_difference": -0.00333, "mean_absolute_difference_as_percent_of_the_mean_size": 41.7, "mean_absolute_difference_in_changes_between_members_as_percent_of_their_mean_size": 150.0}}}, {"quantity": "the barrier, as the rise from the reactants to the highest of them, the top and the products, in eV", "methods_and_checks": ["Plane-wave PAW DFT. rev-vdW-DF2 made the structures and vibrations, from starts that learned potentials proposed, and r²SCAN+rVV10, optB88-vdW and RPBE are single points on those structures. optB88-vdW is close kin to rev-vdW-DF2, so their agreement shows little, and RPBE has no dispersion, so it binds large fragments too weakly. A star marks what is adsorbed. Each fragment is alone in its cell on a clean face, where a film that grows is crowded and rough. Energies are electronic, with no zero-point energy unless they say so. Against 15 barriers of small molecules on Ru, Rh, Ir and NiAl, derived from measurements (three are those of functionals that match molecular beams, one of them RPBE), the mean absolute error was 0.41 eV (46% of the mean size) in rev-vdW-DF2, 0.50 (55%) in r²SCAN+rVV10, 0.35 (39%) in optB88-vdW and 0.16 (18%) in RPBE. On average rev-vdW-DF2 put the 7 from the gas 0.56 eV (77%) too low, the 5 splittings on the surface 0.29 eV (31%) too low and the 3 recombinations 0.28 eV (22%) too high. In rev-vdW-DF2, 29 differences between them of over 0.2 eV (0.87 on average) were 58% off, and 86% had the right sign. So rev-vdW-DF2 missed our pass mark (0.2 eV and 25%, with differences under 50% off and 85% right in sign). RPBE met it. Trends between faces are barely tested. No measured case had a halogen, a precursor or a large ligand, or was on Mo or a silicide. In all 26 whole reactions that were checked against tabulated enthalpies (of metal halides, carbonyls and RuO₄), all four methods put the way from the gaseous precursor to the film too far uphill, by a mean 1.6 to 1.9 eV a molecule (47% to 57% of the mean size). Their spread doesn't show this error, and how it's shared among the steps is unknown."], "members": [{"member": "MnP-type RhSi(011)", "rev-vdW-DF2": 0.02, "r²SCAN+rVV10": 0.04, "optB88-vdW": 0.03, "RPBE": 0.04}, {"member": "Rh(111)", "note": "Rh(PF3)3* is 0.13 eV higher in rev-vdW-DF2 in the lowest pose found with no bond past the usual limit.", "rev-vdW-DF2": 0.0, "r²SCAN+rVV10": 0.0, "optB88-vdW": 0.0, "RPBE": 0.0}, {"member": "RhAl(110)", "rev-vdW-DF2": 0.11, "r²SCAN+rVV10": 0.1, "optB88-vdW": 0.1, "RPBE": 0.1}], "agreement": {"margin": 0.05, "all methods but RPBE": {"on_each_member's_sign": {"agree": 1, "disagree": 0, "too_close_to_tell": 2}, "on_each_pair's_order": {"agree": 2, "disagree": 0, "too_close_to_tell": 1}}, "all methods": {"on_each_member's_sign": {"agree": 1, "disagree": 0, "too_close_to_tell": 2}, "on_each_pair's_order": {"agree": 2, "disagree": 0, "too_close_to_tell": 1}}, "r²SCAN+rVV10 against rev-vdW-DF2": {"on_each_member's_sign": {"agree": 1, "disagree": 0, "too_close_to_tell": 2}, "on_each_pair's_order": {"agree": 2, "disagree": 0, "too_close_to_tell": 1}, "mean_difference": 0.00333, "mean_absolute_difference_as_percent_of_the_mean_size": null, "mean_absolute_difference_in_changes_between_members_as_percent_of_their_mean_size": 27.3}, "optB88-vdW against rev-vdW-DF2": {"on_each_member's_sign": {"agree": 1, "disagree": 0, "too_close_to_tell": 2}, "on_each_pair's_order": {"agree": 2, "disagree": 0, "too_close_to_tell": 1}, "mean_difference": 0.0, "mean_absolute_difference_as_percent_of_the_mean_size": null, "mean_absolute_difference_in_changes_between_members_as_percent_of_their_mean_size": 18.2}, "RPBE against rev-vdW-DF2": {"on_each_member's_sign": {"agree": 1, "disagree": 0, "too_close_to_tell": 2}, "on_each_pair's_order": {"agree": 2, "disagree": 0, "too_close_to_tell": 1}, "mean_difference": 0.00333, "mean_absolute_difference_as_percent_of_the_mean_size": null, "mean_absolute_difference_in_changes_between_members_as_percent_of_their_mean_size": 27.3}}}]}